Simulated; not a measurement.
{"formula": "CsLi2CeCl6", "space_group": "R-3", "property": "refractive index and optical absorption", "method": {"name": "r²SCAN+U by independent particles, moved to HSE06's gap, without excitons, local fields, phonons or spin–orbit coupling", "program": "dft", "known_error": "We have no test on magnets, and in our tests on 54 other crystals with direct gaps over 1.2 eV, it missed the refractive index measured below the gap by 3% on average."}, "notes": ["Spin–orbit coupling, which is left out, splits a partly filled f shell, and may change the gap and this spectrum markedly.", "The onsets share the error of HSE06's gap. We have no test on such magnets, and in our tests on 44 magnetic insulators of 3d metals HSE06 missed the measured gap by 0.7 eV on average.", "Coordinates of k are in the reciprocal axes of the conventional cell.", "The remaining notes are on the crystal's structure and ground state.", "In our tests on UO₂, CeO₂ and CeF₃, the gap in r²SCAN+U was about 1 to 3 eV too narrow (against the measured gaps in Chen and Kaltsoyannis, J. Phys. Chem. C 126, 11426, 2022; Lukens et al., Chemical Science, 2023; and Itoh et al., Journal of Luminescence, 2009).", "r²SCAN+U can choose the wrong magnetic order, or give one to a crystal that really has none."], "caution": "Some of these results are doubtful; see the notes after them.", "values": {"refractive_index_at_long_wavelengths": 1.53, "electronic_permittivity": 2.33, "refractive_index_at_589_nm": 1.54, "refractive_index_at_589_nm_by_polarisation": {"across c": 1.54, "along c": 1.53}, "birefringence_at_long_wavelengths": 0.013, "birefringence_at_589_nm": 0.014, "abbe_number": 62, "onset_of_direct_absorption_at_1_per_μm_eV": 6.27, "onset_above_band_gap_eV": 1.42, "onset_of_direct_absorption_at_10_per_μm_eV": 7.9, "direct_absorption_at_589_nm_per_μm": 0, "efficiency_of_an_ideal_solar_cell_0.5_μm_thick_by_direct_absorption_percent": 0.0}, "structure": {"cell": {"a": 6.733, "c": 24.96}, "sites": [["Cs", "3a", 0, 0, 0], ["Li", "6c", 0, 0, 0.1717], ["Ce", "3b", 0, 0, 0.5], ["Cl", "18f", 0.0012, 0.3503, 0.442]], "relaxed_in": "r²SCAN+U (U = 1 eV on Ce)", "starting_structure": "a calculated one from the Alexandria database"}, "ground_state": {"method": "r²SCAN+U", "program": "dft", "energy_above_hull_meV_per_atom": 41, "magnetic_order": "ferromagnetic", "kind_of_order_is_decided_in_this_method": false}, "notes_on_the_results": {"notes": ["Every transition is moved up by 2.68 eV, which makes the least direct gap 4.85 eV, as in HSE06. That is also its band gap.", "The transition across r²SCAN+U's least direct gap, at the zone-boundary point k = (0.5, 0, 0.5), is forbidden or nearly so: its Kane energy 2|p|²/m is under 0.01 eV. No transition at that point up to 3.0 eV higher has a mean Kane energy of 1 eV.", "Direct absorption that is under 1 per μm, but can still matter in a thick piece, begins at the least direct gap of 4.85 eV.", "The polarisations' onsets lie close together: their spread, from where one reaches 1 per μm to where all do, is 0.01 eV.", "Up to 12 eV, the mean ε₂, smoothed by 0.1 eV, has 5 peaks, of which the lowest in energy and the most prominent are 0.18 at 6.4 eV, 0.60 at 8.1 eV, 2.6 at 9.3 eV and 3.7 at 11.3 eV.", "The shift exceeds the gap that it corrects, so the strength of the absorption near the edge is uncertain. Where that absorption is strong, the index is uncertain too, even at long wavelengths. In a magnet one shift for all transitions is crude, and those within an ion's own shell, which colour many such crystals, are missing. r²SCAN+U misplaces the f levels of Ce, so the transitions from or to them are unreliable.", "The remaining notes are on the crystal's structure and ground state.", "The magnetic order is undecided, since the lowest states are too close to rank with confidence."]}, "run_times": {"this_property": ["HSE06 single point with band energies (10 atoms, 25 k-points, bands at 4 k-points, spin-polarised): 2.1 min on 16 vCPUs (Intel Xeon).", "r²SCAN+U single point with independent-particle optics, 2 runs (10 atoms, 196 k-points, spin-polarised): 36 s (1 k-point for the optics, 32 empty bands) and 5.0 min (69 empty bands, k·p interpolation between the k-points) on 16 vCPUs (Intel Xeon).", "Together these used 2.1 vCPU-hours."]}}